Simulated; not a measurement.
{"formula": "Rb3TlIn2O6", "space_group": "C2/m", "property": "refractive index and optical absorption", "method": {"name": "r²SCAN by independent particles, moved to HSE06's gap, without excitons, local fields, phonons or spin–orbit coupling", "program": "dft", "known_error": "In our tests on 54 crystals with direct gaps over 1.2 eV, it missed the refractive index measured below the gap by 3% on average, while Abbe numbers were about a quarter too high, and absorption near the edge was often only half the measured."}, "notes": ["If p, d or f levels of Tl form a band edge, spin–orbit coupling mixes them, which can brighten a weak or forbidden transition, though not one that parity forbids, and can shrink the spread between polarisations.", "The onsets share the error of HSE06's gap. In our tests on 31 oxides and halides of Zn, Cd, Ga, In, Ge, Sn or Sb, HSE06's gap was nearly always narrower than the measured one, by 0.55 eV on average.", "The remaining notes are on the crystal's structure and ground state.", "The gap of an oxide of Zn, Cd, In or tetravalent Sn in r²SCAN is often half the real one."], "values": {"refractive_index_at_long_wavelengths": 1.98, "electronic_permittivity": 3.92, "refractive_index_at_589_nm": 2.04, "refractive_index_at_589_nm_by_polarisation": {"perpendicular to the ab plane": 1.97, "along b": 2.08, "along a": 2.08}, "birefringence_at_long_wavelengths": 0.098, "birefringence_at_589_nm": 0.108, "abbe_number": 19, "onset_of_direct_absorption_at_1_per_μm_eV": 3.27, "onset_above_band_gap_eV": 0.42, "onset_of_direct_absorption_at_10_per_μm_eV": 3.93, "direct_absorption_at_589_nm_per_μm": 0, "efficiency_of_an_ideal_solar_cell_0.5_μm_thick_by_direct_absorption_percent": 2.3}, "structure": {"cell": {"a": 5.872, "b": 10.173, "c": 6.693, "beta": 107}, "sites": [["Rb", "2a", 0, 0, 0], ["Rb", "4g", 0, 0.3351, 0], ["Tl", "2d", 0, 0.5, 0.5], ["In", "4h", 0, 0.1668, 0.5], ["O", "4i", 0.214, 0, 0.6774], ["O", "8j", 0.2322, 0.3272, 0.6783]], "relaxed_in": "r²SCAN", "starting_structure": "a calculated one from the Alexandria database"}, "ground_state": {"method": "r²SCAN", "program": "dft", "energy_above_hull_meV_per_atom": 2, "magnetic_order": "none"}, "notes_on_the_results": {"notes": ["Every transition is moved up by 0.83 eV, which makes the least direct gap 2.94 eV, as in HSE06. The band gap in HSE06 is 2.84 eV, and without phonons nothing is absorbed between the two.", "The transition across r²SCAN's least direct gap, at Γ, is forbidden or nearly so: its Kane energy 2|p|²/m is under 0.01 eV. The first transition at that point whose mean Kane energy is 1 eV or more lies 0.30 eV higher.", "Direct absorption that is under 1 per μm, but can still matter in a thick piece, begins at the least direct gap of 2.94 eV.", "Some polarisation reaches 1 per μm at 3.25 eV, and at 3.38 eV all of them do, a spread of 0.13 eV. The first polarisation lies nearly perpendicular to the ab plane and the last along b, 90° apart.", "Up to 10 eV, the mean ε₂, smoothed by 0.1 eV, has peaks of 3.1 at 4.8 eV, 2.0 at 5.6 eV, 3.4 at 6.2 eV and 3.8 at 8.1 eV.", "Sunlight (AM1.5G) offers 2.8 mA/cm² above the band gap of 2.84 eV, of which a film 500 nm thick on a mirror, with no reflection at its front, absorbs 1.0 by direct transitions. With only the radiative loss of a perfect absorber with that gap, a film's efficiency would be 2.3%."]}, "run_times": {"this_property": ["HSE06 single point with band energies (12 atoms, 48 k-points, bands at 5 k-points): 13 s on 16 vCPUs (AMD EPYC).", "r²SCAN single point with independent-particle optics (12 atoms, 100 k-points, 91 bands, k·p interpolation between the k-points): 44 s on 4 vCPUs (AMD EPYC).", "r²SCAN single point with independent-particle optics (12 atoms, 100 k-points, 1 k-point for the optics, 19 empty bands): 13 s on 4 vCPUs (AMD EPYC).", "Together these used 7.3 vCPU-minutes."]}}